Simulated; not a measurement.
{"formula": "CaPbCr2O8", "space_group": "P-3m1", "property": "Bader charges", "method": {"name": "r²SCAN, with Bader's analysis of the density", "program": "our DFT code", "known_error": "In our tests on over 100 crystals, our DFT code's and VASP's mean charges of an element differed by 0.01 e in the median, and by about 0.3 e at most, in perchlorates, where our DFT code's match a calculation with all the electrons."}, "notes": ["Sites are numbered by element in the order of the structure's list, and are given only where an element's atoms differ by 0.05 e or more.", "A Bader charge is not an oxidation state: in a salt it's usually smaller, and in an alloy it also counts how the atoms share the space.", "Our own script averages the atoms' charges, and gives any maximum of the density on a bond between two like atoms of a non-metal or metalloid to those atoms.", "The values leave out spin–orbit coupling.", "The remaining notes are on the crystal's structure and ground state.", "In a chromate or an alkali metal's vanadate, the gap in r²SCAN can be too wide, as four were by 15 to 23% in our tests.", "With spin–orbit coupling a gap in r²SCAN is usually too narrow, so it needn't be nearer the real one than the gap without."], "values": {"mean_charges_e": {"Ca": 1.67, "Pb": 1.59, "Cr": 2.2, "O": -0.96}, "charges_of_unlike_sites_e": {"O1": -0.83, "O2": -1.0}, "mean_basin_volumes_Å3": {"Ca": 12.5, "Pb": 20.7, "Cr": 7.1, "O": 17.2}}, "structure": {"cell": {"a": 5.631, "c": 7.167}, "sites": [["Ca", "1a", 0, 0, 0], ["Pb", "1b", 0, 0, 0.5], ["Cr", "2d", "1/3", "2/3", 0.2973], ["O", "2d", "1/3", "2/3", 0.521], ["O", "6i", 0.1725, 0.8275, 0.2242]], "relaxed_in": "r²SCAN", "starting_structure": "a calculated one from the Alexandria database"}, "ground_state": {"method": "r²SCAN", "program": "our DFT code", "energy_above_hull_meV_per_atom": 55, "magnetic_order": "none"}, "notes_on_the_results": {"notes": ["The basins leave out 6% of the cell, where the density is under 0.001 electrons per bohr³."]}, "run_times": {"this_property": ["Our DFT code, r²SCAN single point with Bader charges (12 atoms, 243 k-points): 26 s on 4 vCPUs (Intel Xeon)."]}}